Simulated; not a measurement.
{"formula": "K3LaSb2Te6", "space_group": "C2/m", "property": "Mössbauer parameters", "of": {"nucleus": "121Sb"}, "method": {"name": "r²SCAN+rVV10", "program": "dft", "known_error": "In our tests its isomer shifts missed 16 measured ones by 0.5 mm/s on average, and its quadrupole couplings missed 83 measured ones of various elements, three of them Sb's, by 10% in the median."}, "notes": ["The parameters are for atoms at rest. Velocities are for the γ ray of 37.13 keV. The coupling is eQVzz, for the ground level's tabulated quadrupole moment Q of −543 mb (Stone, IAEA, INDC(NDS)-0833, 2021).", "The isomer shift is against InSb, from the density at the nucleus by a straight line that is fitted to the measured shifts of 16 sites. In our tests that line put InSb itself at +0.47 mm/s, and not at zero. How well it ranks similar crystals hasn't been tested.", "Spin–orbit coupling is left out, which can move the gradients at and beside Sb and Te. In our tests it moved some heavy elements' by next to nothing, and Bi's in Bi₂Se₃ by over half.", "The remaining notes are on the crystal's structure and ground state.", "The gap in r²SCAN+rVV10 is typically 20 to 30% too narrow, by our tests.", "With spin–orbit coupling a gap in r²SCAN+rVV10 is usually too narrow, so it needn't be nearer the real one than the gap without."], "values": {"sites": {"Sb": {"isomer_shift_mm_per_s": -7.28, "quadrupole_coupling_mm_per_s": 0.73, "Vzz_1e21_V_per_m2": -1.67, "asymmetry": 0.09, "Vzz_axis": "at 56° to its shortest bond (to Te)"}}}, "structure": {"cell": {"a": 7.869, "b": 13.634, "c": 8.537, "beta": 107.96}, "sites": [["K", "2a", 0, 0, 0], ["K", "4g", 0, 0.3365, 0], ["La", "2d", 0, 0.5, 0.5], ["Sb", "4h", 0, 0.1673, 0.5], ["Te", "4i", 0.2245, 0, 0.7119], ["Te", "8j", 0.2443, 0.3267, 0.7128]], "relaxed_in": "r²SCAN+rVV10", "starting_structure": "a calculated one from the Alexandria database"}, "ground_state": {"method": "r²SCAN+rVV10", "program": "dft", "energy_above_hull_meV_per_atom": 10, "magnetic_order": "none"}, "notes_on_the_results": {"notes": ["By Löwdin's projections, Sb's valence shell holds 1.96 s and 2.58 p electrons, of which the p orbital along the axis of Vzz holds 0.87 electrons, and the two across it 0.85 each on average. These counts move charge from anions to cations, so they compare only between sites with like neighbours, and to about 0.03 electron. In our tests an imbalance of under 0.2 electron followed the gradient poorly. In a few test crystals an s electron was worth about −19 mm/s of shift, and a p electron +1."]}, "run_times": {"this_property": ["r²SCAN+rVV10 single point with electric field gradients (12 atoms, 100 k-points): 15 s on 16 vCPUs (Intel Xeon).", "r²SCAN+rVV10 single point (12 atoms, 100 k-points): 9 s on 16 vCPUs (AMD EPYC).", "Together these used 6.4 vCPU-minutes."]}}